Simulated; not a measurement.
{"step": "CH3N(C)CH3* → CH3N(C)CH2* + H*", "face": "Rh(111)", "about": "Part of a network of reactions for the thermal atomic layer deposition of Rh on itself. The slab was cut from the crystal at rev-vdW-DF2's lattice (a = 3.811 Å), and is 6.6 Å thick, with its lowest 50% of atoms held. In rev-vdW-DF2's tests of this slab with Cl, CO and an adatom, a finer k-mesh than the energies' moved an energy of adsorption by up to 0.01 eV (0.6%), a wider cell (where the site was the same) by 0.04 eV (2.1%), and more held layers by 0.06 eV (3.0%), where the percentages are of those energies' mean size. The clean slab has no moment in rev-vdW-DF2, but r²SCAN+rVV10 has a magnetic state that is 3 meV an atom lower, which isn't used.", "method": "Plane-wave PAW DFT in our DFT code. rev-vdW-DF2 made the structures and vibrations, from starts that learned potentials proposed, and r²SCAN+rVV10, optB88-vdW and RPBE are single points on those structures. optB88-vdW is close kin to rev-vdW-DF2, so their agreement shows little, and RPBE has no dispersion, so it binds large fragments too weakly. A star marks what is adsorbed. Each fragment is alone in its cell on a clean face, where a film that grows is crowded and rough. Energies are electronic, with no zero-point energy unless they say so. The slab is Rh64, with its lowest 32 atoms held, in a cell of 1.01 nm² by 25 Å, with a dipole correction. Its k-mesh is 2×2 shifted for structures and 3×3 shifted for energies, which are extrapolated from a Gaussian smearing of 0.2 eV. Each energy had a search for lower electronic states. rev-vdW-DF2's also tested for a magnet, and the other methods have spin only where it found one. Wavenumbers are with the slab held still, so by the reduced mass the stretch of a bond to one of its atoms is too low, by up to about half where that atom is much the lighter. Reactants and products are each at their lowest found, and apart, from runs that aren't among those timed here. Atoms count as bonded within 1.22 times the sum of their covalent radii plus 0.1 Å, and hollows of different stacking aren't told apart.", "search": "The learned potential PET-MAD began 18 scans and 40 guesses with the bonds half made, and refined the lowest, which it also tried at 24 other places. Another learned potential climbed from 32 copies of the lowest tops. DFT tried 3 of the lowest paths, and a lower one may exist. Moves between sites and conformers are taken to be faster than the step. One calculator jumped between all these structures, which is the likely cause of any warning on its trajectory's energy.", "known_errors": ["Against 15 barriers of small molecules on Ru, Rh, Ir and NiAl, derived from measurements (three are those of functionals that match molecular beams, one of them RPBE), the mean absolute error was 0.41 eV (46% of the mean size) in rev-vdW-DF2, 0.50 (55%) in r²SCAN+rVV10, 0.35 (39%) in optB88-vdW and 0.16 (18%) in RPBE. On average rev-vdW-DF2 put the 7 from the gas 0.56 eV (77%) too low, the 5 splittings on the surface 0.29 eV (31%) too low and the 3 recombinations 0.28 eV (22%) too high. In rev-vdW-DF2, 29 differences between them of over 0.2 eV (0.87 on average) were 58% off, and 86% had the right sign. So rev-vdW-DF2 missed our pass mark (0.2 eV and 25%, with differences under 50% off and 85% right in sign). RPBE met it. Trends between faces are barely tested. No measured case had a halogen, a precursor or a large ligand, or was on Mo or a silicide.", "A random 162 steps were searched again on PET-MAD alone, about three times as hard and from another seed. In rev-vdW-DF2 its top was over 0.1 eV lower (about 14% of a typical barrier) in 24, and that much higher in 11. Only 10 of the lower ones were converged saddles that lead to the products, and those were at most 0.5 eV lower.", "As a test of the program alone, VASP made r²SCAN+rVV10 single points on the same structures for 1099 steps of smaller fragments without spin. Its barriers differed from our DFT code's by a mean 0.004 eV (0.6% of their mean size), and by at most 0.03."], "outcome": "The top is a saddle that was converged on DFT's forces, with a negative curvature along its mode. DFT relaxations from its two sides gave the structures before and after it. Those could stop at 0.05 eV/Å, so either may be a shelf and no true minimum.", "top_above_the_reactants_eV": {"rev-vdW-DF2": 1.18, "r²SCAN+rVV10": 1.16, "optB88-vdW": 1.3, "RPBE": 1.39, "range": "0.23 eV, 18% of their mean size (0.14 eV without RPBE)"}, "reaction_energy_eV": {"rev-vdW-DF2": 0.36, "r²SCAN+rVV10": 0.22, "optB88-vdW": 0.47, "RPBE": 0.75, "range": "0.53 eV, 118% of their mean size (0.25 eV without RPBE)", "signs": "agree"}, "rates": {"about": "By transition-state theory, at kT/h over the highest in free energy of the top and the two sides, with no tunnelling, diffusion or count of equivalent paths. Where two fragments meet, a constant is per site, and is to be multiplied by both coverages. The adsorbate's atoms vibrate harmonically on a rigid slab, with imaginary modes and those under 50 cm⁻¹ raised to that, which understates the entropy of what is loosely bound.", "°C": [200, 300, 400], "forward": {"rev-vdW-DF2_zero_point_change_to_the_top_eV": -0.18, "rev-vdW-DF2_prefactor_over_the_top_at_300_°C_per_s": "1.1e+12", "log10_rate_constant_per_s": {"rev-vdW-DF2": [1.3, 3.2, 4.6], "r²SCAN+rVV10": [1.6, 3.4, 4.8], "optB88-vdW": [0.1, 2.2, 3.7], "RPBE": [-0.9, 1.4, 3.0], "range": [2.5, 2.0, 1.8], "range_without_RPBE": [1.5, 1.2, 1.1]}}, "backward": {"rev-vdW-DF2_zero_point_change_to_the_top_eV": -0.04, "rev-vdW-DF2_prefactor_over_the_top_at_300_°C_per_s": "5.5e+13", "log10_rate_constant_per_s": {"rev-vdW-DF2": [5.3, 6.9, 8.0], "r²SCAN+rVV10": [4.1, 5.9, 7.1], "optB88-vdW": [5.2, 6.8, 7.9], "RPBE": [7.2, 8.4, 9.3], "range": [3.1, 2.5, 2.2], "range_without_RPBE": [1.2, 1.0, 0.9]}}}, "in_rev-vdW-DF2": {"apart": {"CH3N(C)CH3*": "C to 3 Rh", "CH3N(C)CH2*": "C to 3 Rh; N to 1 Rh; C to 1 Rh", "H*": "H to 3 Rh"}, "along_the_path": {"before": {"eV_against_the_top_on_the_structures_mesh": -1.16, "parting_C7–H10_Å": 1.1, "bonded": "C to 3 Rh"}, "top": {"eV_against_the_top_on_the_structures_mesh": 0.0, "parting_C7–H10_Å": 1.53, "bonded": "C to 3 Rh; C to 1 Rh; H to 1 Rh"}, "after": {"eV_against_the_top_on_the_structures_mesh": -0.55, "parting_C7–H10_Å": 2.5, "bonded": "C to 3 Rh; C to 1 Rh; H to 3 Rh"}}, "at_the_top": {"bonds_to_the_slab_Å": {"C1–Rh(s)": [1.96, 1.99, 2.03], "C7–Rh(s)": [2.29], "H10–Rh(s)": [1.72]}, "own_bonds_Å": {"C1–N2": 1.36, "N2–C3": 1.46, "N2–C7": 1.44}, "bader_charge_e": -0.12, "bader_charges_e": {"C1": 0.16, "N2": -1.07, "C3": 0.34, "C7": 0.22}, "work_function_eV": {"clean": 5.43, "with_it": 4.37}, "d_band_centre_of_the_bonded_atoms_when_clean_eV": -1.77, "largest_move_of_a_slab_atom_Å": 0.19, "wavenumbers_cm-1": "921i 64 99 140 158 237 274 349 396 480 514 616 720 871 1010 1071 1088 1108 1210 1322 1384 1420 1426 1459 1545 2911 2949 2998 3021 3043", "structure_Å": "C1 0.00 0.00 1.25; N2 0.05 0.44 2.54; C3 0.79 -0.24 3.59; H4 1.86 0.02 3.56; H5 0.69 -1.33 3.44; H6 0.37 0.02 4.57; C7 -0.03 1.88 2.46; H8 -1.05 2.28 2.57; H9 0.67 2.37 3.15; H10 0.81 2.57 1.39; Rh(s) -1.44 -0.71 0.08; Rh(s) 1.37 -0.73 0.05; Rh(s) -0.06 1.72 0.18"}}, "run_times": ["a search for a fragment's poses with the learned potential PET-MAD (74 atoms): 349 s on 16 vCPUs (AMD EPYC).", "a search for a step's saddles with the learned potential PET-MAD (74 atoms): 955 s on 16 vCPUs (AMD EPYC).", "rev-vdW-DF2 search for a saddle and its ends in our DFT code, with the learned potential PET-MAD choosing the steps (74 atoms): 1,019 s on 16 vCPUs (Intel Xeon).", "rev-vdW-DF2 relaxation of a slab in our DFT code (64 atoms): 27 s on 16 vCPUs (AMD EPYC).", "rev-vdW-DF2 single point on a slab in our DFT code, with a search for lower electronic states, 3 runs (64 to 74 atoms): 18 to 422 s each on 16 vCPUs (AMD EPYC, Intel Xeon).", "r²SCAN+rVV10 single point on a slab in our DFT code, with a search for lower electronic states, 2 runs (64 to 74 atoms): 101 to 145 s each on 16 vCPUs (AMD EPYC).", "optB88-vdW single point on a slab in our DFT code, with a search for lower electronic states, 2 runs (64 to 74 atoms): 40 to 77 s each on 16 vCPUs (AMD EPYC).", "RPBE single point on a slab in our DFT code, with a search for lower electronic states, 2 runs (64 to 74 atoms): 29 to 51 s each on 16 vCPUs (AMD EPYC).", "searches for saddles and their ends with a learned potential, and not DFT (74 atoms): 17 s on one shared H100.", "rev-vdW-DF2 force constants of an adsorbate by finite differences in our DFT code, 2 runs (74 atoms): 396 to 1,760 s each on 16 vCPUs (AMD EPYC, Intel Xeon)."]}